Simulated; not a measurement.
{"formula": "CsSH", "space_group": "I4/m", "property": "surface energy and band edges", "of": {"face": "(1 0 1)", "termination": "H, with CsS2H at 0.99 Å beneath it as cut"}, "method": {"name": "r²SCAN+rVV10 on a slab, with HSE06 for the band edges that are marked so", "program": "our DFT code", "known_error": "In our tests on ten faces, ionisation energies were on average 0.4 eV off in HSE06 and 0.8 in r²SCAN, and up to 1.1 and 1.7 too low (MgO), and seven faces' affinities 0.3 and 0.4 eV off on average, and up to 0.9 and 1.2; the surface energy is untested."}, "notes": ["The band edges are the crystal's own, and leave out the face's states in the gap.", "The cut breaks 16.1 Cs–S (3.64 to 3.73 Å) bonds per nm², for the two new faces together.", "The slab is bare and stoichiometric. A learned potential (PET-OMat) chose its cut and starting positions, from which r²SCAN+rVV10 relaxed it, with its middle held. A reconstruction may have been missed.", "The remaining notes are on the crystal's structure and ground state.", "The gap in r²SCAN+rVV10 is typically 20 to 30% too narrow, by our tests."], "caution": "The crystal's structure or ground state is in some doubt; see the notes after the results.", "values": {"surface_energy_J_per_m2": 0.26, "ionisation_energy_eV": 4.75, "electron_affinity_eV": 0.94, "ionisation_energy_hse06_eV": 5.19, "electron_affinity_hse06_eV": 0.63, "gap_at_face_eV": 3.69, "filled_surface_states_above_valence_top_eV": 0.12, "tensile_surface_stress_averaged_over_directions_N_per_m": 0.2, "outer_atoms_move_out_from_slab_middle_A": {"H": 0.26}}, "structure": {"cell": {"a": 8.164, "c": 9.072}, "sites": [["Cs", "4d", 0, 0.5, 0.25], ["Cs", "4e", 0, 0, 0.2317], ["H", "8h", 0.2592, 0.418, 0], ["S", "8h", 0.2519, 0.7415, 0]], "relaxed_in": "r²SCAN+rVV10", "starting_structure": "a calculated one from the Materials Project", "slab": {"atoms": 36, "thickness_A": 18.2, "surface_cell": {"a": 7.34, "b": 7.34, "gamma": 67.6}}}, "ground_state": {"method": "r²SCAN+rVV10", "program": "our DFT code", "energy_above_hull_meV_per_atom": 0, "magnetic_order": "none"}, "notes_on_the_results": {"notes": ["Another cut of this face gives 0.27 J/m².", "The remaining notes are on the crystal's structure and ground state.", "Only estimates put some other structures of this formula higher, so one may still be lower. They rest partly on a stored DFT result in VASP's r²SCAN, shifted by a fit to the scale of our DFT code's r²SCAN+rVV10, and partly on a structure that a learned potential relaxed, and DFT didn't."]}, "run_times": {"this_property": ["The learned potential PET-OMat, first guess at the structure, which DFT may not use (12 atoms): 9 s on 4 vCPUs (AMD EPYC).", "The learned potential PET-OMat, screening and relaxations of candidate slabs, 3 runs (at most 128 atoms): from 52 s (1 face) to 10 min (12 faces) on 16 vCPUs (AMD EPYC), summing to 13 min.", "Our DFT code, r²SCAN+rVV10 relaxation in a fixed cell, 12 runs (cell with vacuum): from 15 s (24 atoms, 9 k-points, 4 steps) to 48 s (72 atoms, 6 k-points, 5 steps) on 16 vCPUs, summing to 5.1 min.", "Our DFT code, r²SCAN+rVV10 single point, 15 runs (cell with vacuum): from 8 s (24 atoms, 9 k-points) to 32 s (72 atoms, 6 k-points) on 16 vCPUs (AMD EPYC), summing to 3.5 min.", "Our DFT code, r²SCAN+rVV10 single point, 7 runs: from 6 s (12 atoms, 45 k-points) to 25 s (24 atoms, 4 k-points, cell with vacuum) on 4 vCPUs, summing to 1.7 min.", "Our DFT code, r²SCAN+rVV10 single point with band energies, 6 runs (cell with vacuum): from 30 s (36 atoms, 9 k-points, bands at 13 k-points) to 76 s (72 atoms, 6 k-points, bands at 17 k-points) on 16 vCPUs (AMD EPYC), summing to 4.5 min.", "Our DFT code, r²SCAN+rVV10 single point with band energies, 2 runs (12 atoms, bands at 1 k-point): 4 s (16 k-points) and 4 s (3×3×3 k-mesh) on 4 vCPUs (AMD EPYC).", "Our DFT code, HSE06 single point, 7 runs: from 8 s (12 atoms, 16 k-points) to 34 s (24 atoms, 4 k-points, cell with vacuum) on 16 vCPUs (AMD EPYC), summing to 2.8 min.", "Together these used 7.7 vCPU-hours.", "These runs were for 6 cuts of its faces together."]}}